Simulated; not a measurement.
{"formula": "LaYIr2P2O2", "space_group": "P4mm", "property": "relaxed structure and formation energy", "method": {"name": "r²SCAN", "program": "our DFT code", "known_error": "On compounds other than oxides and halides in our tests, it missed measured formation enthalpies by 0.06 eV per atom and volumes by 1.6% on average. Its competing phases and elements may have used any of our builds. Put on one zero, their energies agreed within 0.13 meV per atom in nine of ten, but about one magnetic run in fifty ended in another state."}, "notes": ["A learned potential took the relaxation's first steps, and DFT finished it. No distortion of lower symmetry was looked for, except any that an order of spins or orbitals brings, so the crystal may be unstable against one.", "The values with spin–orbit coupling rest on a further run, with no atom moved. All the others leave it out. In our tests on six compounds, our DFT code and VASP differed by 0.01 eV per atom on average in the coupling's effect on the formation energy.", "The hull is built from a list of measured and predicted phases of these elements, in the same method. Most of those were relaxed by a learned potential and then loosely by DFT, which in a few left the potential's cell as it was.", "In our tests the cohesive energies of 22 transition metals missed by 0.4 eV per atom on average, and a compound carries its elements' errors in proportion.", "The states at the Fermi level are averaged over about 0.1 eV.", "A label such as P1 counts that element's sites, in the structure's order.", "Our list of phases has no other structure of this formula, so none was compared."], "values": {"formation_energy_eV_per_atom": -2.168, "energy_above_hull_meV_per_atom": 30, "cohesive_energy_eV_per_atom": 6.51, "band_gap_eV": 0.0, "states_at_fermi_level_per_eV_per_atom": 0.24, "unenhanced_sommerfeld_coefficient_mJ_per_K2_per_mol_of_atoms": 0.57, "density_g_per_cm3": 8.9, "volume_Å3_per_atom": 16.47, "magnetic_order": "none", "formation_energy_with_spin_orbit_eV_per_atom": -2.155, "band_gap_with_spin_orbit_eV": 0.0, "states_at_fermi_level_with_spin_orbit_per_eV_per_atom": 0.26, "dimensions_of_bonding": 3, "is_polar": true, "nearest_neighbours_Å": {"Y–O": 2.25, "Ir–P": 2.36, "La–O": 2.36}, "neighbours": {"La": "4 O at 2.36 Å and 4 P at 3.32 Å [1 more P at 4.02 Å]", "Y": "4 O at 2.25 Å and 4 P at 3.27 Å", "Ir": "4 P (2 at 2.36 and 2 at 2.37 Å) and 4 Ir at 2.81 Å [IrP₄ tetrahedron, angles 107 to 114°]", "P1": "4 Ir at 2.36 Å and 4 Y at 3.27 Å", "P2": "4 Ir at 2.37 Å and 4 La at 3.32 Å", "O": "2 Y at 2.25 Å and 2 La at 2.36 Å"}, "shortest_distances_of_other_pairs_Å": {"Y–Ir": 3.56, "La–Y": 3.65, "La–Ir": 3.66, "La–La": 3.97, "Y–Y": 3.97}, "lowest_mixture_of_other_formulas": [{"formula": "Y2O3", "space_group": "Ia-3", "share_of_atoms": 0.312, "formation_energy_eV_per_atom": -3.871, "structure_is_from": "the Materials Project"}, {"formula": "La4Ir8P7", "space_group": "P2_1/m", "share_of_atoms": 0.297, "formation_energy_eV_per_atom": -1.154, "structure_is_by_analogy": true}, {"formula": "LaIrPO", "space_group": "P4/nmm", "share_of_atoms": 0.25, "formation_energy_eV_per_atom": -2.183, "structure_is_from": "Alexandria"}, {"formula": "IrP2", "space_group": "P2_1/c", "share_of_atoms": 0.094, "formation_energy_eV_per_atom": -0.829, "structure_is_from": "the Materials Project"}, {"formula": "Ir2P", "space_group": "Fm-3m", "share_of_atoms": 0.047, "formation_energy_eV_per_atom": -0.475, "structure_is_from": "the Materials Project"}], "energy_above_that_mixture_meV_per_atom": 30}, "structure": {"cell": {"a": 3.967, "c": 8.372}, "sites": [["La", "1a", 0, 0, 0], ["Y", "1b", 0.5, 0.5, 0.2793], ["Ir", "2c", 0.5, 0, 0.6326], ["P", "1a", 0, 0, 0.4801], ["P", "1b", 0.5, 0.5, 0.7868], ["O", "2c", 0.5, 0, 0.1528]], "relaxed_in": "r²SCAN", "before_relaxation": {"source": "a calculated one from the Open Quantum Materials Database", "space_group": "P4mm", "cell": {"a": 3.988, "c": 8.277}, "sites": [["La", "1a", 0, 0, 0], ["Y", "1b", 0.5, 0.5, 0.2821], ["Ir", "2c", 0.5, 0, 0.6333], ["P", "1a", 0, 0, 0.4768], ["P", "1b", 0.5, 0.5, 0.7919], ["O", "2c", 0.5, 0, 0.1524]]}}, "notes_on_the_results": {"notes": ["Through its 4 P and 4 O, La shares faces with 4 La, edges with 4 Y and 4 Ir, and corners with 4 La and 8 Ir. Through its 4 P and 4 O, Y shares faces with 4 Y, edges with 4 La and 4 Ir, and corners with 4 Y and 8 Ir. Through its 4 P, Ir shares edges with 2 La, 2 Y and 4 Ir, and corners with 4 La, 4 Y and 4 Ir (Ir–P–Ir 114°).", "The formation energy is relative to double hcp La, hcp Y (ferromagnetic in r²SCAN, unlike the real metal; the moments lower that metal by about 40 meV per Y atom), fcc Ir, black P (measured enthalpies usually start from red P or else from white P, which lies higher) and O₂ molecules.", "No lower state came from starting with parallel spins."]}, "run_times": {"relaxation_and_ground_state": ["The learned potential PET-MAD, first guess at the structure, which DFT may not use (8 atoms): 12 s on 4 vCPUs (Intel Xeon).", "Our DFT code, r²SCAN single point, 5 runs (8 atoms): from 10 s (294 k-points, light settings) to 19 s (294 k-points, spin-polarised, light settings) on 4 vCPUs (AMD EPYC), summing to 79 s.", "Our DFT code, r²SCAN relaxation (8 atoms, 294 k-points, 8 steps): 28 s on 4 vCPUs (AMD EPYC).", "Our DFT code, r²SCAN single point with band energies (8 atoms, 384 k-points, bands at 164 k-points): 22 s on 4 vCPUs (AMD EPYC).", "Our DFT code, r²SCAN single point with density of states (8 atoms, 144 k-points, 1,152-point k-mesh for the density of states): 21 s on 4 vCPUs (AMD EPYC).", "Our DFT code, r²SCAN+SOC single point with density of states (8 atoms, 144 k-points, 1,152-point k-mesh for the density of states): 18 s on 16 vCPUs (AMD EPYC).", "Together these used 16 vCPU-minutes."]}}